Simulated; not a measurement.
{"formula": "VNi6Pt", "space_group": "P-6m2", "property": "magnetic ordering temperature, exchange couplings and magnons", "method": {"name": "r²SCAN linear response, with a classical Monte Carlo", "program": "The DFT code and UppASD 6.0.2"}, "notes": ["The spins are turned slightly, with all the electrons free to relax, and the energy is mapped on E = −Σ J e·e over pairs of unit vectors, so a positive J favours parallel spins.", "The Curie–Weiss temperature is much rougher than an ordering temperature, and can have the wrong sign where couplings compete.", "A coupling's neighbours are the number of such pairs that an atom of its first site has, on average.", "An element's sites are numbered as they come in the structure.", "The values leave out spin–orbit coupling.", "The remaining notes are on the crystal's structure and ground state.", "r²SCAN can give a metal moments that are too large, or that the real one lacks, and can choose the wrong order."], "caution": "Some of these results are doubtful; see the notes after them.", "values": {"curie_temperature_K": 244, "mean_field_temperature_K": 310, "curie_weiss_temperature_K": 310, "model_keeps_the_order": true, "magnon_bandwidth_meV": 227, "spin_wave_stiffness_meV_Å2": 1160, "exchange_stiffness_pJ_per_m": 3.3, "mean_spins_by_hirshfeld_partitioning_μB": {"V": 1.08}, "chief_couplings": [{"pair": "V–V", "distance_Å": 4.11, "neighbours": 2, "J_meV": 6.6}, {"pair": "V–V", "distance_Å": 5.05, "neighbours": 6, "J_meV": 9.7}, {"pair": "V–V", "distance_Å": 6.51, "neighbours": 12, "J_meV": 0.49}, {"pair": "V–V", "distance_Å": 8.21, "neighbours": 2, "J_meV": 1.5}, {"pair": "V–V", "distance_Å": 8.75, "neighbours": 6, "J_meV": -0.5}, {"pair": "V–V", "distance_Å": 10.11, "neighbours": 6, "J_meV": 0.46}]}, "structure": {"cell": {"a": 5.053, "c": 4.107}, "sites": [["V", "1a", 0, 0, 0], ["Ni", "3j", 0.5036, 0.4964, 0], ["Ni", "3k", 0.8329, 0.1671, 0.5], ["Pt", "1d", "1/3", "2/3", 0.5]], "relaxed_in": "r²SCAN", "starting_structure": "a calculated one from the Alexandria database"}, "ground_state": {"method": "r²SCAN", "program": "dft", "energy_above_hull_meV_per_atom": 112, "magnetic_order": "ferrimagnetic"}, "notes_on_the_results": {"notes": ["In this calculation it is a metal. The moments on Ni1 (0.28 μB), Ni2 (0.24 μB) and Pt (0.16 μB) count as induced, and not as spins. Induced moments are by Hirshfeld's partitioning. The spins of V are given the atoms' own moments, by Hirshfeld's partitioning, since the DFT code's figure for the moment that turns with each is much smaller, or of the other sign. The magnons depend on that choice, and are rough.", "All of one atom's couplings add up to: V +80.0 meV. The model fades them out between 12 and 24 Å, and each sum is of the faded ones, though the chief couplings are given whole.", "In the model this order is stable against every small turn, so no spiral, canting or other order lies lower.", "Moments this small change their size as they turn, which the model leaves out, so the temperatures may be wrong by a factor of two or more.", "The magnons are from linear spin-wave theory without anisotropy. Their stiffness is the geometric mean of three principal values that run from 1000 to 1400 meV Å². The stiffness is for the crystal's own net moment, which is 0.60 times the sum of the model's spins. The higher magnons would be broadened by the electrons' spin flips. The model holds these small moments at a fixed size, so its magnons may be far off.", "The response is on a k-mesh of 1,200 points, with a smearing of 0.1 eV.", "A metal's distant couplings converge slowly. In our test on 142 metals of up to 16 atoms, by the force theorem, a k-mesh 1.5 times as fine, with the couplings faded out by 36 Å, changed the mean-field temperature by a median 1%. It changed those stiffnesses and magnon speeds that we would give as values by a median 3%, and one in ten by over 14%, and it reversed the order's stability against small turns in 9 of the metals."]}, "run_times": {"this_property": ["r²SCAN single point (8 atoms, 189 k-points, spin-polarised, light settings): 20 s on 4 vCPUs (Intel Xeon).", "r²SCAN single point with exchange couplings (8 atoms, 1,200 k-points, spin-polarised): 8.2 min on 8 vCPUs (Intel Xeon).", "UppASD, classical Heisenberg Monte Carlo temperature scan with the model's ground state and spin waves (1 spin and 317 couplings per cell, supercells of some thousands of spins): 4.6 min on 2 vCPUs (AMD EPYC).", "Together these used 77 vCPU-minutes."]}}